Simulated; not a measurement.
{"formula": "NaBePO4", "space_group": "P2_1/c", "property": "the electronic and static permittivities, Born charges and optical vibrations at Γ", "method": {"name": "the dielectric response, starting from the crystal as relaxed in r²SCAN0", "program": "our DFT code", "run_in": "r²SCAN0", "as_run": ["Our DFT code calculated the response to a field and the vibrations at Γ by perturbation theory in r²SCAN0, for the relaxed crystal. The force constants come from a coarser k-mesh than usual, and are corrected by the change that r²SCAN shows between the two."], "by_quantity": ["birefringence: r²SCAN0, of the electrons alone, at long wavelengths; in size", "refractive index: r²SCAN0, of the electrons alone, at long wavelengths"], "in_general": "Perturbation theory gives the electronic permittivity and, except in most magnets, the Born charges. Where it can't take the ground state's functional, another stands in. Harmonic vibrations give the ions' part. Against measurements, r²SCAN's electronic permittivity was typically 5% off (HSE06's 2%), at worst 31% high or 66% low, and the top frequency 3%. Across 120 crystals, r²SCAN's static permittivity was typically 4% off below 20, and 21% above. Our DFT code gives the electrons' response and force constants. A repeat uses VASP. Our own scripts take slopes where runs give only forces or Berry phases, impose symmetry and sum rules, find the modes, and apply Gonze and Lee's formulas."}, "notes": ["Our DFT code calculated the response to a field and the vibrations at Γ by perturbation theory in r²SCAN0, for the relaxed crystal. The force constants come from a coarser k-mesh than usual, and are corrected by the change that r²SCAN shows between the two."], "structure": {"cell": {"a": 8.076, "b": 7.747, "c": 16.228, "beta": 119.78}, "sites": [["Na", "4e", 0.0034, 0.0025, 0.2496], ["Na", "4e", 0.298, 0.0355, 0.0686], ["Na", "4e", 0.3566, 0.0313, 0.5886], ["Be", "4e", 0.0183, 0.1675, 0.4196], ["Be", "4e", 0.3193, 0.1667, 0.2404], ["Be", "4e", 0.3421, 0.6669, 0.4091], ["P", "4e", 0.0261, 0.7105, 0.9188], ["P", "4e", 0.317, 0.7155, 0.737], ["P", "4e", 0.3403, 0.2123, 0.9085], ["O", "4e", 0.0708, 0.2473, 0.5225], ["O", "4e", 0.1034, 0.5268, 0.9362], ["O", "4e", 0.1183, 0.2323, 0.6864], ["O", "4e", 0.1276, 0.2245, 0.8759], ["O", "4e", 0.1928, 0.6651, 0.4481], ["O", "4e", 0.2089, 0.6625, 0.153], ["O", "4e", 0.2482, 0.7351, 0.8088], ["O", "4e", 0.2757, 0.5304, 0.7], ["O", "4e", 0.3846, 0.0297, 0.8904], ["O", "4e", 0.3925, 0.162, 0.3526], ["O", "4e", 0.4548, 0.2464, 0.5147], ["O", "4e", 0.4692, 0.2484, 0.213]], "relaxed_in": "r²SCAN0", "starting_structure": "a measured one from the Crystallography Open Database"}, "values": {"electronic_permittivity": 2.34, "static_permittivity": 6.3, "refractive_index": 1.53, "birefringence": 0.009, "lowest_optical_vibration_at_Γ_in_cm⁻¹": 70, "highest_vibration_at_Γ_without_the_longitudinal_shift_in_cm⁻¹": 1216, "highest_vibration_at_Γ_with_the_longitudinal_shift_in_cm⁻¹": 1230}, "notes_on_the_results": {"notes": ["Electronic permittivity ε∞, with the ions held: 2.33 along b, and from 2.35 to 2.35 in the plane of a and c, with a mean of 2.34. Well below the gap and above the vibrations, the mean gives a refractive index of 1.530, and the birefringence is 0.009.", "Born charges in e, as means over directions, with their range over an element's sites: Na +1.10 to +1.14, Be +1.96 to +2.00, P +3.46 to +3.49, O −1.67 to −1.62.", "Static permittivity, with the ions free and the cell held: 6.23 along b, and from 6.13 to 6.40 in the plane of a and c, with a mean of 6.25. Of the 3.91 that the ions add to the mean, 0.26 comes from the vibration at 133 cm⁻¹ (kinetic energy 86% Na and 10% O). The lowest vibration that adds 0.1 or more is at 80 cm⁻¹ (75% O and 12% P), and adds 0.10. The polar vibrations' mean frequency, weighted by what each adds and taken over inverse squares, is 180 cm⁻¹.", "Optical vibrations at Γ, without the longitudinal shift, run from 70 to 1216 cm⁻¹, and number 249. The lowest one's kinetic energy is 67% O, 18% P and 11% Na, and the highest one's 60% O and 38% P. With the field that a long polar wave brings, the highest frequency in any direction is 1230 cm⁻¹."]}, "run_times": {"this_calculation": ["Our DFT code, r²SCAN0 DFPT Γ-point phonons with their ground state (84 atoms, 4 k-points): 5.4 h on 32 vCPUs (Intel Xeon).", "Our DFT code, r²SCAN DFPT Γ-point phonons with their ground state, 2 runs (84 atoms): 4.9 min (12 k-points) and 5.6 min (4 k-points) on 16 vCPUs (AMD EPYC).", "Our DFT code, r²SCAN0 single point (84 atoms, 4 k-points): 50 s on 16 vCPUs (AMD EPYC).", "Our DFT code, r²SCAN0 DFPT permittivity and Born charges with their ground state (84 atoms, 4 k-points): 14 min on 32 vCPUs (AMD EPYC).", "Together these used 182 vCPU-hours."]}}